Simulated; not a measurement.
{"formula": "YPd2Au8", "space_group": "C2/m", "property": "plasma frequency and Fermi velocity", "method": {"name": "r²SCAN", "program": "The DFT code and BoltzTraP2 26.3.1", "known_error": "In our tests on 28 metals, its plasma frequencies missed the measured ones by 13% in the median and were mostly too high, most of all in the magnets Fe and FeSn, at 1.7 and 2.6 times the measured."}, "notes": ["BoltzTraP2 interpolated the bands from 861 irreducible k-points. The sums over the Fermi surface are at 300 K, without spin–orbit coupling. The plasma frequency is Drude's, unscreened. All electrons are taken to have one mean free path λ, which isn't calculated. Correlations that make electrons heavier are left out."], "values": {"plasma_frequency_eV": 4.39, "rms_fermi_velocity_1e5_m_per_s": 5.97, "resistivity_times_mean_free_path_1e-16_ohm_m2": 16.3, "lowest_plasma_frequency_eV": 4.09, "highest_plasma_frequency_eV": 4.59, "resistivity_times_mean_free_path_along_best_axis_1e-16_ohm_m2": 14.4, "resistivity_times_mean_free_path_along_worst_axis_1e-16_ohm_m2": 19.8}, "structure": {"cell": {"a": 15.092, "b": 4.106, "c": 6.518, "beta": 104.46}, "sites": [["Y", "2a", 0, 0, 0], ["Pd", "4i", 0.2744, 0, 0.3667], ["Au", "4i", 0.0973, 0, 0.4559], ["Au", "4i", 0.1845, 0, 0.9137], ["Au", "4i", 0.3586, 0, 0.8076], ["Au", "4i", 0.45, 0, 0.2805]], "relaxed_in": "r²SCAN", "starting_structure": "a calculated one from the Alexandria database"}, "ground_state": {"method": "r²SCAN", "program": "dft", "energy_above_hull_meV_per_atom": 29, "magnetic_order": "none"}, "notes_on_the_results": {"notes": ["The plasma frequency is 4.59 eV along b, 4.47 at 6° from c and 4.09 at 6° from the normal to the bc plane, with a root mean square of 4.39. On their own k-mesh, these sums have 0.37 states per eV and atom at the Fermi level.", "The resistivity times λ is 14.4 × 10⁻¹⁶ Ω m² along b, 15.4 at 19° from c and 19.8 at 19° from the normal to the bc plane, with a harmonic mean of 16.3."]}, "run_times": {"this_property": ["r²SCAN single point with band energies, 5 runs (11 atoms, 225 k-points): from 12 s (bands at 121 k-points) to 61 s (bands at 320 k-points) on 16 vCPUs, summing to 2.4 min.", "BoltzTraP2, band interpolation and Boltzmann transport, 3 runs (11 atoms, 5 bands): from 6 s (121 irreducible k-points) to 13 s (861 irreducible k-points) on 4 vCPUs, summing to 27 s.", "Together these used 40 vCPU-minutes."]}}